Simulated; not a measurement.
{"formula": "SrMgGa2Si", "space_group": "Imm2", "property": "optical response and colour of a metal", "method": {"name": "r²SCAN", "program": "dft", "known_error": "In our tests on 21 metals, its reflectance near 633 nm missed the measured one by 4 percentage points in the median, but by 19 to 28 in copper, TiN and AuAl₂, and in an earlier test by 38 in VN."}, "notes": ["The spectrum is that of independent particles, without local fields or spin–orbit coupling. The free electrons' damping isn't calculated, but taken as 0.1 eV. The transitions between bands are smeared by 0.1 eV, and their lifetimes, which would smooth peaks and dips, are left out.", "A reflectance is a flat surface's at normal incidence, and the colour is that of its mirror reflection in daylight. They and ε are means over polarisations. The film is free-standing and has that mean ε, and the sunlight is AM1.5G. The sphere is far smaller than the wavelength, and a value for a range is a mean over photon energy. The dip is the lowest clear local minimum from 390 to 750 nm, and its place is only rough.", "The lowest plasmon is taken as the first energy at which ε₁ rises through zero with an ε₂ under 2, or under 5 if that zero is sharp. The strongest peak of energy loss can lie far higher. Over 8 eV ε₁ often grazes zero, so the plasmon can be many eV wide, and another zero could have counted. Its energy hasn't been tested against measurement."], "structure": {"cell": {"a": 4.423, "b": 4.439, "c": 10.973}, "sites": [["Sr", "2a", 0, 0, 0], ["Mg", "2b", 0, 0.5, 0.2456], ["Ga", "2a", 0, 0, 0.3834], ["Ga", "2b", 0, 0.5, 0.749], ["Si", "2a", 0, 0, 0.6074]], "relaxed_in": "r²SCAN", "starting_structure": "a calculated one from the Alexandria database"}, "values": {"unscreened_plasma_energy_of_free_electrons_eV": 3.19, "least_unscreened_plasma_energy_over_polarisations_eV": 2.67, "polarisation_of_plasmon_and_onset": "along b", "lowest_plasmon_eV": 13.01, "interband_onset_eV": null, "reflectance_percent": {"450 nm": 58, "550 nm": 52, "633 nm": 49, "650 nm": 48}, "permittivity_at_633_nm": {"ε1": 10, "ε2": 21}, "dip_in_reflectance": {"wavelength_nm": 690, "reflectance_percent": 47}, "interband_ε2": {"0.5 eV": 39, "0.75 eV": 26, "1 eV": 18, "1.25 eV": 21, "1.5 eV": 21, "2 eV": 22, "3 eV": 19, "5 eV": 5.8}, "colour_CIELAB": {"L*": 78, "a*": -1, "b*": -5, "C*": 5}, "sunlight_absorbed_by_an_opaque_piece_percent": 46, "daylight_through_a_10_nm_film_percent": 19, "width_of_hyperbolic_range_eV": 0.0, "absorption_of_a_small_sphere_in_water_um2_per_um3": {"400 to 700 nm": 11, "700 to 1350 nm": 5.6}, "mean_interband_ε2_from_800_to_2500_nm": 23}, "ground_state": {"method": "r²SCAN", "program": "dft", "energy_above_hull_meV_per_atom": 62, "magnetic_order": "none"}, "notes_on_the_results": {"notes": ["The free electrons' plasma energy is 3.19 eV (2.7 along a, 4.0 along b and 2.7 along c). The plasmon is given for light polarised along b, where the crystal conducts best. That polarisation's ε₁ first rises through zero at 1.50 eV, but with an ε₂ of 15 that is too damped to count as a plasmon. The lowest zero that is sharp, or has little loss, is the plasmon at 13.01 eV.", "Up to 8 eV, the mean ε₂ of the transitions between bands has a local peak of 26 at 2.5 eV. For light polarised along b, the ε₂ of the transitions between bands is already over 1 at 0.3 eV, the lowest energy that is looked at, so no onset is given. A clear window, in which it stays under 1 just above the plasmon, is looked for only where the plasmon lies under 5 eV.", "At 633 nm, by axis, ε is 14 + 19i along a, 8.5 + 15i along b and 8.5 + 30i along c. Depending on the polarisation, it reflects 48% along a, 43% along b and 57% along c, a contrast of 13 points by the unrounded values.", "The absorption of a small sphere of it in water has no strong, clear peak between 0.5 and 5 eV, but rises to 75 μm² per μm³ by 5 eV. The sphere's plasmon needs ε₁ near −3.5 and a small ε₂.", "From 0.51 eV to 1.49 eV, ε₁ is negative for one polarisation and positive for another, and that is the widest of several such stretches. But to count as hyperbolic it has to be larger in size than ε₂ in both, and no such range is 0.05 eV wide. Within that stretch it comes nearest at 0.87 eV, where ε is −2.5 + 23i along a, −18 + 23i along b and 16 + 20i along c."]}, "run_times": {"this_property": ["r²SCAN single point with independent-particle optics (5 atoms, 576 k-points, 63 bands, k·p interpolation between the k-points): 60 s on 4 vCPUs (AMD EPYC)."]}}